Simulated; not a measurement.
{"material": "amorphous Hf₆₇Y₃₃ oxide", "family": "amorphous high-κ oxides", "design": {"base": "Hf", "second": "Y", "second_percent": 33, "third": null, "third_percent": 0, "fourth": null, "fourth_percent": 0, "nitrogen": 0}, "nominal_atomic_percent": {"Hf": 23.63, "O": 64.73, "Y": 11.64}, "method": "One cell of this glass, which learned potentials quenched from the melt and DFT then relaxed. One cell's values scatter about the glass's. Springs kept the hot anions from pairing. So fast a quench leaves more disorder than a real glass has, and the composition may really crystallise or unmix. VASP then calculated the cells in r²SCAN+rVV10 at one k-point, without spin. A cell counts as relaxed if no force is over 0.15 eV/Å. A learned potential proposes how the ions follow a strain or a field, and directions in which it slides are pinned. That can leave one cell's modulus a fifth too high. The moduli are Voigt's averages, an upper bound. Neighbours are counted within 1.32 times the cation's usual distance to its three nearest anions, and their means are over the cations. The mean bond length averages each kind of bond's median. The formation energy is from the elements' crystals and molecules, whose runs had their own cutoff and k-meshes, with no correction. The electrons' responses are plain r²SCAN's. The spectrum is of independent electrons on a finer mesh, with the empty bands raised by HSE06's shift. Tauc's line is fitted where α is 30,000 to 200,000 per cm, and no gap is given where it ends well below the cells' lowest transitions. The index is at 633 nm, from ε∞ in a finite field, with that spectrum's dispersion.", "check_against_measurements": {"summary": "Against measurements on dense films and bulk glasses of oxides and oxynitrides, this method's mean error, and its root-mean-square error in a change, were: density 1% low and 5% (45 cases); Young's modulus 18% low and 21% (29 cases); index 1% high and 3% (34 cases); dielectric constant κ 3% low and 37% (76 cases); Tauc gap 13% low and 23% (31 cases, and 1 with no value). Over amorphous materials of all sorts, they were 1% high and 2% for 50 bond lengths, and 1% high and 13% for 53 coordination numbers. No formation energy or thermal conductivity was compared.", "properties": {"density": {"bar": "met", "least_change_taken_as_resolved": "12%"}, "Young's modulus": {"bar": "missed, with an error in a change of 21% (23% among films), against a bar of 11% and 64% for predicting no change", "least_change_taken_as_resolved": "26%"}, "refractive index": {"bar": "missed, with an error in a change of 4.1% among films, against a bar of 3.5% and 19% for predicting no change", "least_change_taken_as_resolved": "7%"}, "dielectric constant κ": {"bar": "missed, with an error in a change of 37% (45% among films), against a bar of 15% and 90% for predicting no change", "least_change_taken_as_resolved": "57%"}, "Tauc gap": {"bar": "missed, with an error in a change of 23%, against a bar of 9% and 39% for predicting no change", "least_change_taken_as_resolved": "26%"}, "mean bond length": {"bar": "missed, with an error in a change of 2.7% among films, against a bar of 2% and 22% for predicting no change", "least_change_taken_as_resolved": "4%"}, "mean coordination number": {"bar": "missed, with an error in a change of 13% (15% among films), against a bar of 10% and 69% for predicting no change", "least_change_taken_as_resolved": "17%"}}}, "atoms_in_the_cell": {"Hf": 24, "O": 66, "Y": 12}, "density_g_per_cm3": 8.245, "youngs_modulus_gpa": 148.932, "mean_coordination": 6.528, "mean_bond_length_angstrom": 2.181, "formation_energy_ev_per_atom": -3.82, "static_dielectric_constant": 21.507, "refractive_index": 2.071, "tauc_gap_ev": 5.476, "bulk_modulus_gpa": 117.264, "shear_modulus_gpa": 57.801, "electronic_dielectric_constant": 4.169, "hse06_gap_between_levels_at_gamma_ev": 5.445, "failures": [], "structure_from_the_learned_potential": {"cubic_cell_side_angstrom": 10.9, "positions_angstrom": {"Hf": [[4.427, 2.419, 4.47], [9.399, 3.551, 10.143], [7.629, 0.813, 9.479], [8.553, 8.569, 9.519], [6.276, 7.079, 3.727], [10.575, 3.253, 3.074], [3.419, 5.429, 3.425], [4.731, 5.068, 6.657], [3.659, 8.036, 8.514], [7.938, 1.14, 4.025], [2.009, 3.499, 6.556], [3.966, 0.67, 7.111], [0.617, 6.379, 8.361], [2.77, 2.527, 1.556], [6.751, 2.882, 7.518], [4.368, 3.467, 9.732], [6.682, 5.754, 9.985], [8.291, 6.217, 6.992], [1.399, 8.273, 3.166], [1.123, 5.245, 0.438], [7.341, 9.836, 1.496], [1.467, 1.189, 9.28], [4.157, 7.737, 0.766], [4.666, 10.22, 3.582]], "O": [[5.316, 4.713, 0.176], [4.193, 3.628, 2.742], [7.828, 6.991, 5.092], [5.106, 5.774, 4.712], [8.506, 10.216, 8.309], [4.628, 2.14, 0.637], [2.702, 1.66, 5.674], [8.656, 2.434, 8.408], [2.068, 6.642, 4.255], [8.02, 10.424, 5.307], [9.669, 5.006, 3.517], [3.636, 1.543, 8.946], [2.056, 10.875, 7.57], [9.344, 4.664, 6.153], [6.423, 0.237, 2.773], [10.867, 2.102, 10.255], [10.128, 7.171, 6.796], [8.612, 2.715, 2.834], [0.666, 9.671, 1.858], [0.799, 2.379, 7.682], [10.118, 1.492, 4.508], [10.496, 7.457, 3.468], [0.908, 1.774, 2.355], [7.648, 7.348, 10.871], [4.98, 2.709, 6.523], [0.052, 4.832, 9.555], [7.835, 2.323, 5.795], [2.319, 7.358, 1.552], [4.682, 6.694, 2.401], [6.486, 10.401, 10.532], [5.669, 4.607, 8.519], [2.309, 0.918, 0.266], [3.501, 1.142, 3.118], [10.782, 6.803, 0.736], [5.617, 8.787, 4.598], [7.704, 8.162, 2.564], [10.4, 4.09, 1.088], [6.229, 2.401, 9.518], [4.462, 6.898, 7.177], [1.797, 4.45, 2.314], [0.291, 9.643, 5.079], [4.537, 9.701, 7.802], [2.583, 3.746, 10.782], [7.042, 5.385, 2.728], [7.929, 4.591, 0.311], [8.936, 9.852, 0.157], [8.32, 5.236, 8.789], [8.433, 1.781, 0.164], [4.974, 0.401, 5.272], [6.781, 4.776, 6.429], [6.311, 2.626, 3.808], [5.035, 9.344, 1.603], [7.366, 7.783, 8.002], [0.429, 10.425, 9.637], [10.382, 7.976, 9.176], [3.385, 4.179, 5.152], [1.246, 5.338, 6.836], [0.646, 3.588, 4.927], [8.891, 10.669, 2.647], [4.993, 7.164, 9.945], [2.769, 9.591, 3.844], [6.314, 0.762, 7.698], [3.296, 4.141, 7.982], [2.026, 6.606, 9.872], [3.211, 9.099, 10.379], [1.801, 8.032, 7.748]], "Y": [[0.328, 9.504, 7.371], [7.748, 4.312, 4.472], [9.198, 9.003, 4.188], [0.995, 8.577, 10.83], [8.965, 6.195, 1.738], [6.44, 3.346, 1.55], [4.361, 0.151, 10.655], [1.352, 0.518, 4.207], [10.394, 0.522, 0.89], [6.634, 9.663, 6.747], [0.069, 5.893, 5.047], [9.896, 2.588, 6.444]]}}, "structure_relaxed_by_dft": {"cubic_cell_side_angstrom": 10.887, "positions_angstrom": {"Hf": [[4.424, 2.424, 4.468], [9.384, 3.548, 10.128], [7.621, 0.816, 9.436], [8.535, 8.557, 9.515], [6.265, 7.069, 3.714], [10.553, 3.249, 3.065], [3.418, 5.418, 3.426], [4.72, 5.066, 6.645], [3.65, 8.035, 8.514], [7.921, 1.14, 4.016], [1.992, 3.495, 6.546], [3.974, 0.674, 7.107], [0.616, 6.377, 8.36], [2.771, 2.518, 1.553], [6.753, 2.906, 7.508], [4.356, 3.464, 9.718], [6.664, 5.75, 9.973], [8.28, 6.206, 6.977], [1.396, 8.28, 3.214], [1.119, 5.231, 0.434], [7.338, 9.824, 1.483], [1.471, 1.194, 9.278], [4.134, 7.736, 0.769], [4.672, 10.212, 3.575]], "O": [[5.293, 4.714, 0.181], [4.185, 3.625, 2.739], [7.823, 6.969, 5.079], [5.121, 5.739, 4.702], [8.508, 10.192, 8.285], [4.626, 2.134, 0.631], [2.716, 1.665, 5.671], [8.655, 2.427, 8.39], [2.071, 6.634, 4.261], [8.014, 10.41, 5.295], [9.65, 4.993, 3.52], [3.629, 1.549, 8.935], [2.054, 10.861, 7.562], [9.339, 4.651, 6.157], [6.416, 0.245, 2.763], [10.863, 2.11, 10.255], [10.121, 7.166, 6.787], [8.594, 2.712, 2.821], [0.669, 9.679, 1.89], [0.789, 2.365, 7.672], [10.103, 1.478, 4.483], [10.475, 7.431, 3.451], [0.918, 1.785, 2.347], [7.63, 7.338, 10.867], [4.994, 2.724, 6.508], [0.049, 4.82, 9.539], [7.818, 2.332, 5.782], [2.3, 7.387, 1.564], [4.664, 6.701, 2.408], [6.497, 10.378, 10.502], [5.656, 4.605, 8.51], [2.315, 0.906, 0.273], [3.496, 1.14, 3.114], [10.764, 6.791, 0.719], [5.618, 8.778, 4.597], [7.681, 8.156, 2.56], [10.375, 4.091, 1.09], [6.214, 2.398, 9.504], [4.449, 6.896, 7.168], [1.795, 4.454, 2.308], [0.319, 9.593, 5.038], [4.54, 9.697, 7.807], [2.564, 3.721, 10.758], [7.027, 5.38, 2.713], [7.909, 4.581, 0.302], [8.947, 9.817, 0.164], [8.3, 5.204, 8.771], [8.416, 1.779, 0.152], [4.981, 0.409, 5.267], [6.775, 4.787, 6.43], [6.301, 2.621, 3.799], [5.022, 9.348, 1.594], [7.349, 7.753, 8.004], [0.423, 10.42, 9.635], [10.366, 7.968, 9.167], [3.37, 4.181, 5.145], [1.253, 5.338, 6.831], [0.641, 3.571, 4.923], [8.876, 10.658, 2.633], [4.981, 7.157, 9.937], [2.79, 9.589, 3.861], [6.314, 0.763, 7.693], [3.294, 4.118, 7.967], [2.032, 6.588, 9.871], [3.2, 9.09, 10.367], [1.795, 8.024, 7.754]], "Y": [[0.316, 9.492, 7.367], [7.725, 4.315, 4.465], [9.184, 8.984, 4.169], [0.979, 8.574, 10.845], [8.955, 6.173, 1.733], [6.44, 3.328, 1.541], [4.366, 0.143, 10.633], [1.366, 0.514, 4.184], [10.384, 0.524, 0.886], [6.621, 9.642, 6.73], [0.066, 5.882, 5.043], [9.881, 2.564, 6.427]]}}, "run_times": ["melt and quench on the learned potential PET-MAD-S 1.6 (with VASP's single points, to correct its pressure), 5 runs (102 atoms): 7,553 to 11,276 s each on 4 vCPUs (AMD EPYC).", "r²SCAN+rVV10 relaxation in VASP, 6 runs (102 atoms): 364 to 629 s each on 16 vCPUs (AMD EPYC, Intel Xeon).", "r²SCAN response to a field in VASP, 4 runs (102 atoms): 1,213 to 3,642 s each on 16 vCPUs (AMD EPYC, Intel Xeon).", "r²SCAN+rVV10 force constants in VASP, 4 runs (102 atoms): 538 to 817 s each on 16 vCPUs (AMD EPYC, Intel Xeon).", "r²SCAN+rVV10 elastic constants in VASP, 5 runs (102 atoms): 798 to 1,591 s each on 16 vCPUs (AMD EPYC, Intel Xeon).", "HSE06 levels in VASP, 4 runs (102 atoms): 257 to 813 s each on 16 vCPUs (AMD EPYC).", "r²SCAN optical spectrum in VASP, 4 runs (102 atoms): 841 to 1,230 s each on 16 vCPUs (AMD EPYC).", "melt and quench on the learned potential PET-MAD-S 1.6 (102 atoms): 3,647 s on 4 vCPUs (Intel Xeon).", "r²SCAN+rVV10 elastic constants in VASP, with no result: 1,536 s on 16 vCPUs (Intel Xeon)."]}